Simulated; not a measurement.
{"formula": "MnIr4Ga3", "space_group": "Pmmm", "property": "altermagnetism and spin splitting", "method": {"name": "r²SCAN", "program": "dft", "known_error": "Its classing of a given order agreed with a second analysis for all 137 antiferromagnets in our tests, so it is as sure as the calculated order and structure."}, "notes": ["The values leave out spin–orbit coupling.", "The remaining notes are on the crystal's structure and ground state.", "r²SCAN can give a metal moments that are too large, or that the real one lacks, and can choose the wrong order."], "values": {"is_altermagnet": false, "largest_spin_moment_within_a_sphere_μB": 3.89}, "structure": {"cell": {"a": 3.027, "b": 4.285, "c": 8.553}, "sites": [["Mn", "1a", 0, 0, 0], ["Ir", "1f", 0.5, 0.5, 0], ["Ir", "1h", 0.5, 0.5, 0.5], ["Ir", "2s", 0.5, 0, 0.2573], ["Ga", "1c", 0, 0, 0.5], ["Ga", "2r", 0, 0.5, 0.2448]], "relaxed_in": "r²SCAN", "starting_structure": "a calculated one from the Alexandria database"}, "ground_state": {"method": "r²SCAN", "program": "dft", "energy_above_hull_meV_per_atom": 9, "magnetic_order": "antiferromagnetic"}, "notes_on_the_results": {"notes": ["In the calculated order, spins are parallel out to 3.03 Å, and opposed in all of the Mn–Mn pairs at 4.29 Å and in all at 5.25 Å. The real crystal's pattern can be another.", "It isn't an altermagnet, since a translation takes one spin's atoms to the other's, which makes the two spins' bands the same at every k-point. None of the orders that were searched is one.", "The remaining notes are on the crystal's structure and ground state.", "The crystal lies 9 meV per atom above another structure of this formula, one built by analogy with a form of MnRu₄Ga₃, in space group I4/mmm."]}}